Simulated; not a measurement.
{"formula": "Sc2Zn3Ga3", "space_group": "Pmmm", "property": "orbital make-up of the electronic states", "method": {"name": "r²SCAN, with Löwdin's projections of the states", "program": "our DFT code", "known_error": "In our tests on 61 crystals, our DFT code and VASP agreed within 0.05 eV on a centre and 1 point on a share nine times in ten, but another choice of orbitals often changes a share by 10 to 60% of itself, and typically moves a centre by 0.1 eV, or by 0.3 for an early metal's d and 0.7 for a metal's p."}, "notes": ["Our DFT code projects the states on free atoms' orbitals, made orthogonal by Löwdin's method, and our own script averages over energy, so counts and shares are approximate.", "A shell's centre is the mean energy of the middle 80% of its filled states, over all its element's atoms, and its marks are the means around their 10% and 90% points. Its count includes its share of the bonds, so a formally empty shell has one too.", "In our tests against measurement (in arXiv:1505.05245 and arXiv:2007.11150), r²SCAN put the d states of Zn and Cd 1.6 to 3.2 eV too high.", "Energies are from the Fermi level, and states are counted down to −17 eV. A shell may have gaps between its marks, so its centre is a mean and needn't be a level. Weight in a distant band can pull a mark far out, and the centre too.", "Densities of states are of both spins, and are converged to about 5%, except beside narrow peaks and in dips. Those at the Fermi level are averaged over about 0.1 eV, so beside a steep edge they take in its tail.", "The rest of the states lies in shells that aren't named, such as most elements' outer s, or in no orbital, as between the atoms. Most metals' empty p shells aren't projected on, so their neighbours' counts and shares take in part of that weight.", "The d shell of Sc is wide enough to take in part of the neighbours' states, so its weight in the filled states and at the Fermi level can be too high."], "structure": {"cell": {"a": 4.036, "b": 4.085, "c": 7.985}, "sites": [["Sc", "2q", 0, 0, 0.2524], ["Zn", "1e", 0, 0.5, 0], ["Zn", "2t", 0.5, 0.5, 0.2422], ["Ga", "1b", 0.5, 0, 0], ["Ga", "1d", 0.5, 0, 0.5], ["Ga", "1g", 0, 0.5, 0.5]], "relaxed_in": "r²SCAN", "starting_structure": "a calculated one from the Alexandria database"}, "values": {"filled_shells": {"Sc 3d": {"electrons_per_atom": 2.2, "centre_eV": -1.71, "lower_mark_eV": -5.7, "upper_mark_eV": -0.2}, "Zn 3d": {"electrons_per_atom": 9.9, "centre_eV": -7.33, "lower_mark_eV": -7.6, "upper_mark_eV": -7.0}, "Ga 4s": {"electrons_per_atom": 1.3, "centre_eV": -6.29, "lower_mark_eV": -9.2, "upper_mark_eV": -2.5}, "Ga 4p": {"electrons_per_atom": 2.6, "centre_eV": -3.03, "lower_mark_eV": -7.4, "upper_mark_eV": -0.6}}, "states_at_the_fermi_level_per_eV_per_atom": 0.38, "mean_states_per_eV_per_atom_in_ranges_from_the_fermi_level": {"−1.5 to 0 eV": 0.51, "−0.3 to 0 eV": 0.46, "0 to 0.3 eV": 0.32, "0 to 1.5 eV": 0.29}, "shares_at_the_fermi_level_percent": {"Sc 3d": 53, "Ga 4p": 28, "Ga 4s": 2, "Zn 3d": 1, "the rest": 16}, "states_at_the_fermi_level_per_eV_per_atom_of_its_element": {"Sc 3d": 0.8, "Zn 3d": 0.013, "Ga 4s": 0.019, "Ga 4p": 0.28}}, "ground_state": {"method": "r²SCAN", "program": "our DFT code", "energy_above_hull_meV_per_atom": 32, "magnetic_order": "none"}, "notes_on_the_results": {"notes": ["Within 1.5 eV of the Fermi level the density of states, per eV and atom and averaged over about 0.1 eV, is highest (0.59) at −0.55 eV. It stays above half of that from −2.73 to +0.23 eV, which reaches beyond those 1.5 eV. Within 1.5 eV of the Fermi level it is lowest (0.26) at +0.35 eV."]}, "run_times": {"this_property": ["Our DFT code, r²SCAN single point with density of states (8 atoms, 405 k-points, 2,304-point k-mesh for the density of states): 18 s on 16 vCPUs (AMD EPYC)."]}}